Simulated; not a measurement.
{"formula": "YZr2Al", "space_group": "Cmcm", "property": "optical response and colour of a metal", "method": {"name": "r²SCAN", "program": "dft", "known_error": "In our tests on 21 metals, its reflectance near 633 nm missed the measured one by 4 percentage points in the median, but by 19 to 28 in copper, TiN and AuAl₂, and in an earlier test by 38 in VN."}, "notes": ["The spectrum is that of independent particles, without local fields or spin–orbit coupling. The free electrons' damping isn't calculated, but taken as 0.1 eV. The transitions between bands are smeared by 0.1 eV, and their lifetimes, which would smooth peaks and dips, are left out.", "A reflectance is a flat surface's at normal incidence, and the colour is that of its mirror reflection in daylight. They and ε are means over polarisations. The film is free-standing and has that mean ε, and the sunlight is AM1.5G. The sphere is far smaller than the wavelength, and a value for a range is a mean over photon energy. The dip is the lowest clear local minimum from 390 to 750 nm, and its place is only rough.", "The lowest plasmon is taken as the first energy at which ε₁ rises through zero with an ε₂ under 2, or under 5 if that zero is sharp. The strongest peak of energy loss can lie far higher. Over 8 eV ε₁ often grazes zero, so the plasmon can be many eV wide, and another zero could have counted. Its energy hasn't been tested against measurement."], "structure": {"cell": {"a": 4.384, "b": 21.049, "c": 4.264}, "sites": [["Y", "4c", 0, 0.1924, 0.25], ["Zr", "4c", 0, 0.5548, 0.25], ["Zr", "4c", 0, 0.9427, 0.25], ["Al", "4c", 0, 0.344, 0.25]], "relaxed_in": "r²SCAN", "starting_structure": "a calculated one from the Alexandria database"}, "values": {"unscreened_plasma_energy_of_free_electrons_eV": 2.86, "least_unscreened_plasma_energy_over_polarisations_eV": 2.27, "polarisation_of_plasmon_and_onset": "along c", "lowest_plasmon_eV": 13.92, "interband_onset_eV": null, "reflectance_percent": {"450 nm": 53, "550 nm": 48, "633 nm": 54, "650 nm": 55}, "permittivity_at_633_nm": {"ε1": -3.7, "ε2": 14}, "dip_in_reflectance": {"wavelength_nm": 550, "reflectance_percent": 48}, "interband_ε2": {"0.5 eV": 81, "0.75 eV": 56, "1 eV": 46, "1.25 eV": 28, "1.5 eV": 24, "2 eV": 14, "3 eV": 12, "5 eV": 6.0}, "plasmonic_quality_−ε1/ε2_at_633_nm": 0.27, "colour_CIELAB": {"L*": 76, "a*": 3, "b*": -3, "C*": 4}, "sunlight_absorbed_by_an_opaque_piece_percent": 39, "daylight_through_a_10_nm_film_percent": 31, "width_of_hyperbolic_range_eV": 0.0, "absorption_of_a_small_sphere_in_water_um2_per_um3": {"400 to 700 nm": 19, "700 to 1350 nm": 5.6}, "mean_interband_ε2_from_800_to_2500_nm": 44}, "ground_state": {"method": "r²SCAN", "program": "dft", "energy_above_hull_meV_per_atom": 99, "magnetic_order": "none"}, "notes_on_the_results": {"notes": ["The free electrons' plasma energy is 2.86 eV (3.0 along a, 2.3 along b and 3.2 along c). The plasmon is given for light polarised along c, where the crystal conducts best. That polarisation's ε₁ first rises through zero at 2.04 eV, but with an ε₂ of 12 that is too damped to count as a plasmon. The lowest zero that is sharp, or has little loss, is the plasmon at 13.92 eV.", "Up to 8 eV, the mean ε₂ of the transitions between bands has a local peak of 7.5 at 5.4 eV. For light polarised along c, the ε₂ of the transitions between bands is already over 1 at 0.3 eV, the lowest energy that is looked at, so no onset is given. A clear window, in which it stays under 1 just above the plasmon, is looked for only where the plasmon lies under 5 eV.", "At 633 nm, by axis, ε is −0.55 + 15i along a, −9.3 + 15i along b and −1.2 + 12i along c. Depending on the polarisation, it reflects 49% along a, 64% along b and 47% along c, a contrast of 17 points.", "The absorption of a small sphere of it in water has no strong, clear peak between 0.5 and 5 eV, but rises to 64 μm² per μm³ by 5 eV. The sphere's plasmon needs ε₁ near −3.5 and a small ε₂.", "From 4.22 eV to 6.10 eV, ε₁ is negative for one polarisation and positive for another, and that is the widest of several such stretches. But to count as hyperbolic it has to be larger in size than ε₂ in both, and no such range is 0.05 eV wide. Within that stretch it comes nearest at 4.85 eV, where ε is −1.2 + 6.2i along a, 1.5 + 4.6i along b and −2.1 + 6.4i along c."]}, "run_times": {"this_property": ["r²SCAN single point with independent-particle optics (8 atoms, 280 k-points, 140-point k-mesh for the optics, 125 bands, k·p interpolation between the k-points): 64 s on 4 vCPUs (AMD EPYC)."]}}